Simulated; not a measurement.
{"formula": "NbIrP", "space_group": "Pnma", "property": "orbital make-up of the electronic states", "method": {"name": "r²SCAN, with Löwdin's projections of the states", "program": "our DFT code", "known_error": "In our tests on 61 crystals, our DFT code and VASP agreed within 0.05 eV on a centre and 1 point on a share nine times in ten, but another choice of orbitals often changes a share by 10 to 60% of itself, and typically moves a centre by 0.1 eV, or by 0.3 for an early metal's d and 0.7 for a metal's p."}, "notes": ["Our DFT code projects the states on free atoms' orbitals, made orthogonal by Löwdin's method, and our own script averages over energy, so counts and shares are approximate.", "A shell's centre is the mean energy of the middle 80% of its filled states, over all its element's atoms, and its marks are the means around their 10% and 90% points. Its count includes its share of the bonds, so a formally empty shell has one too.", "Energies are from the Fermi level, and states are counted down to −12 eV, or −17 for Nb 4d and P 3p. A shell may have gaps between its marks, so its centre is a mean and needn't be a level. Weight in a distant band can pull a mark far out, and the centre too.", "Densities of states are of both spins, and are converged to about 5%, except beside narrow peaks and in dips. Those at the Fermi level are averaged over about 0.1 eV, so beside a steep edge they take in its tail.", "The rest of the states lies in shells that aren't named, such as most elements' outer s, or in no orbital, as between the atoms. Most metals' empty p shells aren't projected on, so their neighbours' counts and shares take in part of that weight.", "These states are calculated without spin–orbit coupling, which would split Ir 5d."], "caution": "The crystal's structure or ground state is in some doubt; see the notes after the results.", "values": {"filled_shells": {"Nb 4d": {"electrons_per_atom": 4.4, "centre_eV": -3.14, "lower_mark_eV": -8.0, "upper_mark_eV": -0.5}, "Ir 5d": {"electrons_per_atom": 7.9, "centre_eV": -4.19, "lower_mark_eV": -7.1, "upper_mark_eV": -1.6}, "P 3p": {"electrons_per_atom": 3.5, "centre_eV": -6.13, "lower_mark_eV": -8.3, "upper_mark_eV": -2.5}}, "states_at_the_fermi_level_per_eV_per_atom": 0.32, "mean_states_per_eV_per_atom_in_ranges_from_the_fermi_level": {"−1.5 to 0 eV": 0.52, "−0.3 to 0 eV": 0.45, "0 to 0.3 eV": 0.52, "0 to 1.5 eV": 0.59}, "shares_at_the_fermi_level_percent": {"Nb 4d": 64, "Ir 5d": 22, "P 3p": 6, "the rest": 8}, "states_at_the_fermi_level_per_eV_per_atom_of_its_element": {"Nb 4d": 0.61, "Ir 5d": 0.21, "P 3p": 0.06}}, "structure": {"cell": {"a": 6.208, "b": 3.901, "c": 7.146}, "sites": [["Nb", "4c", 0.0309, 0.25, 0.1685], ["Ir", "4c", 0.1388, 0.25, 0.5709], ["P", "4c", 0.2568, 0.25, 0.8805]], "relaxed_in": "r²SCAN", "starting_structure": "a calculated one from the Alexandria database"}, "ground_state": {"method": "r²SCAN", "program": "our DFT code", "energy_above_hull_meV_per_atom": 71, "magnetic_order": "antiferromagnetic"}, "notes_on_the_results": {"notes": ["Within 1.5 eV of the Fermi level the density of states, per eV and atom and averaged over about 0.1 eV, is highest (0.88) at +1.45 eV. Within 1.5 eV of the Fermi level it is lowest (0.24) at −0.70 eV.", "The remaining notes are on the crystal's structure and ground state.", "DFT often gives a metal weak moments that the real one lacks, so this one's may not be real.", "In its magnetic order, a distortion shifts atoms by up to 0.01 Å, which is averaged out in the structure that is given."]}, "run_times": {"this_property": ["Our DFT code, r²SCAN single point with density of states (24 atoms, 144 k-points, 833-point k-mesh for the density of states, spin-polarised): 2.9 min on 16 vCPUs (Intel Xeon)."]}}